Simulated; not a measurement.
{"formula": "La3Pt2Zn2Si4", "space_group": "Immm", "property": "electric field gradients and quadrupole couplings", "method": {"name": "r²SCAN", "program": "dft", "known_error": "These runs use's own PAW data, which differ from the ground state's."}, "notes": ["The gradients are for atoms at rest. Vzz is the tensor's principal value of largest size. A coupling is the size of eQVzz/h, for the isotope's tabulated quadrupole moment Q (Stone, IAEA, INDC(NDS)-0833, 2021). A site's number counts its element's sites in the structure's order.", "Spin–orbit coupling is left out, which can move the gradients at and beside Pt. In our tests it moved some heavy elements' by next to nothing, and Bi's in Bi₂Se₃ by over half.", "We haven't compared a gradient at Pt with measurement, so the known error doesn't cover it."], "caution": "Some of these results are doubtful; see the notes after them.", "values": {"sites": {"La1": {"Vzz_1e21_V_per_m2": 4.24, "asymmetry": 0.84, "isotope": "139La", "quadrupole_coupling_size_MHz": 21.1, "highest_NQR_line_MHz": 4.18}, "La2": {"Vzz_1e21_V_per_m2": -6.51, "asymmetry": 0.98, "isotope": "139La", "quadrupole_coupling_size_MHz": 32.4, "highest_NQR_line_MHz": 6.23}, "Pt": {"Vzz_1e21_V_per_m2": 41.2, "asymmetry": 0.12, "Vzz_axis": "along a"}, "Zn": {"Vzz_1e21_V_per_m2": -3.77, "asymmetry": 0.02, "isotope": "67Zn", "quadrupole_coupling_size_MHz": 11.1, "highest_NQR_line_MHz": 3.33}, "Si1": {"Vzz_1e21_V_per_m2": 1.83, "asymmetry": 0.73}, "Si2": {"Vzz_1e21_V_per_m2": -0.57, "asymmetry": 0.38}}}, "structure": {"cell": {"a": 4.26, "b": 4.254, "c": 24.988}, "sites": [["La", "2a", 0, 0, 0], ["La", "4j", 0.5, 0, 0.3534], ["Pt", "4j", 0.5, 0, 0.0952], ["Zn", "4i", 0, 0, 0.2497], ["Si", "4i", 0, 0, 0.4513], ["Si", "4j", 0.5, 0, 0.1918]], "relaxed_in": "r²SCAN", "starting_structure": "a calculated one from the Open Quantum Materials Database"}, "ground_state": {"method": "r²SCAN", "program": "dft", "energy_above_hull_meV_per_atom": 10, "magnetic_order": "none"}, "notes_on_the_results": {"notes": ["By Löwdin's projections in the DFT code, Pt's d orbitals hold 8.98 electrons, and dxy + dx²−y² − (dxz + dyz)/2 − dz² is −0.12, with z along the axis of Vzz. These counts move charge from anions to cations, so they compare only between sites with like neighbours, and to about 0.03 electron. A positive imbalance makes Vzz more positive, but uneven p orbitals, which aren't counted, often outweigh it.", "The gradient at Pt is what is left of large parts that cancel.", "At La1, La2, Zn, Si1 and Si2, a coarser mesh of k-points may change the gradient by up to a quarter, or by 0.04 × 10²¹ V/m² where it is small.", "Where the asymmetry is near 1, Vzz's sign and axis say little."]}, "run_times": {"this_property": ["r²SCAN single point with electric field gradients (11 atoms, 880 k-points): 50 s on 4 vCPUs (Intel Xeon).", "r²SCAN single point with electric field gradients on a coarser k-mesh as a check (11 atoms, 400 k-points): 90 s on 4 vCPUs (Intel Xeon).", "r²SCAN single point (11 atoms, 400 k-points): 52 s on 4 vCPUs (AMD EPYC).", "Together these used 13 vCPU-minutes."]}}